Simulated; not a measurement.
{"formula": "YbSiN2", "space_group": "P2_1/c", "property": "relaxed structure and formation energy", "method": {"name": "r²SCAN", "program": "our DFT code", "known_error": "On compounds other than oxides and halides in our tests, it missed measured formation enthalpies by 0.06 eV per atom and volumes by 1.6% on average. Its competing phases and elements may have used any of our builds. Put on one zero, their energies agreed within 0.13 meV per atom in nine of ten, but about one magnetic run in fifty ended in another state."}, "notes": ["The values with spin–orbit coupling rest on a further run, with no atom moved. All the others leave it out. In our tests on six compounds, our DFT code and VASP differed by 0.01 eV per atom on average in the coupling's effect on the formation energy.", "The hull is built from a list of measured and predicted phases of these elements, in the same method. Most of those were relaxed by a learned potential and then loosely by DFT, which in a few left the potential's cell as it was.", "A label such as N1 counts that element's sites, in the structure's order.", "The formation energy is relative to fcc Yb, diamond Si and N₂ molecules.", "Our list of phases has no other structure of this formula, so none was compared.", "r²SCAN binds trivalent Yb too weakly, by about 0.6 eV for each Yb atom beyond its usual error, and divalent YbCl₂ by 0.4, in our tests against measurement.", "With spin–orbit coupling a gap in r²SCAN is usually too narrow, so it needn't be nearer the real one than the gap without."], "values": {"formation_energy_eV_per_atom": -1.378, "energy_above_hull_meV_per_atom": 86, "cohesive_energy_eV_per_atom": 5.45, "band_gap_eV": 0.91, "gap_is_direct": true, "least_direct_gap_eV": 0.91, "density_g_per_cm3": 7.6, "volume_Å3_per_atom": 12.52, "magnetic_order": "none", "formation_energy_with_spin_orbit_eV_per_atom": -1.358, "band_gap_with_spin_orbit_eV": 0.52, "least_direct_gap_with_spin_orbit_eV": 0.53, "dimensions_of_bonding": 3, "is_polar": false, "nearest_neighbours_Å": {"Si–N": 1.71, "Yb–N": 2.36}, "neighbours": {"Yb": "9 N (4 at 2.36 to 2.58 and 5 at 2.90 to 3.48 Å), 6 Si at 2.90 to 3.48 Å and 4 Yb (1 at 3.30, 1 at 3.50 and 2 at 3.52 Å) [1 more N at 3.90 Å]", "Si": "4 N (1 at 1.71, 1 at 1.72 and 2 at 1.78 Å), 1 Si at 2.38 Å and 3 Yb (1 at 2.90, 1 at 3.05 and 1 at 3.14 Å) [SiN₄ tetrahedron, angles 96 to 115°; 2 more Si at 3.10 Å]", "N1": "2 Si at 1.78 Å (84° apart) and 4 Yb (3 at 2.39 to 2.58 and 1 at 3.11 Å)", "N2": "2 Si at 1.71 and 1.72 Å (129° apart) and 4 Yb (1 at 2.36 and 3 at 2.90 to 3.11 Å)"}, "lowest_mixture_of_other_formulas": [{"formula": "Yb2SiN3", "space_group": "Cmce", "share_of_atoms": 0.714, "formation_energy_eV_per_atom": -1.574, "structure_is_by_analogy": true}, {"formula": "Si3N4", "space_group": "P6_3/m", "share_of_atoms": 0.25, "formation_energy_eV_per_atom": -1.283, "structure_is_from": "the Materials Project"}, {"formula": "YbSi2", "space_group": "I4_1/amd", "share_of_atoms": 0.036, "formation_energy_eV_per_atom": -0.557, "structure_is_from": "the Materials Project"}], "energy_above_that_mixture_meV_per_atom": 86}, "structure": {"cell": {"a": 5.567, "b": 7.211, "c": 5.359, "beta": 111.35}, "sites": [["Yb", "4e", 0.1548, 0.0922, 0.3204], ["Si", "4e", 0.4007, 0.6425, 0.404], ["N", "4e", 0.2712, 0.0782, 0.9338], ["N", "4e", 0.308, 0.6831, 0.0659]], "relaxed_in": "r²SCAN", "before_relaxation": {"source": "a guess, made by putting other elements into another crystal's structure, and relaxing or resizing it with learned potentials", "space_group": "P2_1/c", "cell": {"a": 5.573, "b": 7.176, "c": 5.348, "beta": 111.64}, "sites": [["Yb", "4e", 0.153, 0.0927, 0.3187], ["Si", "4e", 0.4, 0.6428, 0.4021], ["N", "4e", 0.2714, 0.0793, 0.9336], ["N", "4e", 0.3057, 0.6829, 0.063]]}}, "notes_on_the_results": {"notes": ["DFT reaches this structure both by itself and after a learned potential has taken the relaxation's first steps. No distortion of lower symmetry was looked for, except any that an order of spins or orbitals brings, so the crystal may be unstable against one.", "Through its 9 N, Yb shares faces with 6 Yb and 1 Si, edges with 1 Yb and 5 Si, and corners with 10 Yb and 5 Si. Through its 4 N, Si shares a face with 1 Yb, edges with 5 Yb and 1 Si, and corners with 5 Yb and 2 Si (Si–N–Si 129°).", "The relaxed crystal is itself among the listed phases, one built by analogy with a form of SrSiN₂.", "No moments survive from a start with parallel spins.", "The band gap is direct, at Γ. The valence bands are as high at a point near k = (0, 0.28, 0), to within 0.01 eV. r²SCAN puts ytterbium's filled 4f states too high, so the real gap may be much wider than r²SCAN's. Here k is in the reciprocal axes of the conventional cell."]}, "run_times": {"relaxation_and_ground_state": ["The learned potential PET-MAD, first guess at the structure, which DFT may not use (16 atoms): 11 s on 4 vCPUs (AMD EPYC).", "Our DFT code, r²SCAN single point, 3 runs (16 atoms): from 17 s (60 k-points) to 27 s (48 k-points, spin-polarised) on 4 vCPUs (Intel Xeon), summing to 70 s.", "Our DFT code, r²SCAN single point, 2 runs (16 atoms, 192 k-points): 10 to 16 s each on 16 vCPUs (Intel Xeon).", "Our DFT code, r²SCAN relaxation, 2 runs (16 atoms): 11 s (48 k-points, 4 steps) and 12 s (90 k-points, 8 steps) on 16 vCPUs (Intel Xeon).", "Our DFT code, r²SCAN single point with band energies (16 atoms, 120 k-points, bands at 177 k-points): 19 s on 16 vCPUs (Intel Xeon).", "Our DFT code, r²SCAN single point with band energies (16 atoms, 120 k-points, bands at 25 k-points): 26 s on 4 vCPUs (Intel Xeon).", "Our DFT code, r²SCAN+SOC single point with band energies, 2 runs (16 atoms, 60 k-points): 20 s (with a search for the band edges over many further k-points) and 22 s (bands at 16 k-points) on 16 vCPUs (Intel Xeon).", "Together these used 36 vCPU-minutes."]}}